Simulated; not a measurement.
{"formula": "MnFe(PO4)2", "space_group": "Pmc2_1", "property": "magnetic ground state among collinear orders", "method": {"name": "r²SCAN+U (U = 1.7 eV on Mn and 2.5 eV on Fe)", "program": "dft", "known_error": "On oxides and halides with a U in our tests, it told rightly whether a magnet has a net moment or is an antiferromagnet in 158 of 184, missed measured ordered moments by 0.3 μB on average, and gave an order to 10 of 11 that really have none. Its competing phases and elements may have used any of our builds. Put on one zero, their energies agreed within 0.13 meV per atom in nine of ten, but about one magnetic run in fifty ended in another state."}, "notes": ["The moments are spins alone, and a site's is that within a sphere whose radius is about 0.4 of its atom's shortest bond.", "A label such as O3 counts that element's sites, in the structure's order.", "In our tests on oxides, the gap in r²SCAN with a U missed measured ones by 0.5 eV on average, and was about as often too wide as too narrow."], "caution": "Some of these results are doubtful; see the notes after them.", "structure": {"cell": {"a": 5.86, "b": 4.799, "c": 9.739}, "sites": [["Mn", "2a", 0, 0.1716, 0], ["Fe", "2b", 0.5, 0.3088, 0.4406], ["P", "2a", 0, 0.3513, 0.3136], ["P", "2b", 0.5, 0.1411, 0.1249], ["O", "2a", 0, 0.0355, 0.3385], ["O", "2a", 0, 0.3977, 0.1583], ["O", "2b", 0.5, 0.0803, 0.2772], ["O", "2b", 0.5, 0.4512, 0.0986], ["O", "4c", 0.206, 0.4964, 0.3835], ["O", "4c", 0.2971, -0.0087, 0.0508]], "relaxed_in": "r²SCAN+U (U = 1.7 eV on Mn and 2.5 eV on Fe)", "starting_structure": "a calculated one from the Materials Project"}, "values": {"magnetic_order": "antiferromagnetic", "kind_of_order_is_decided_in_this_method": true, "net_moment_μB_per_formula_unit": 0.0, "site_moments_μB": {"Mn": [3.3, -3.3], "Fe": [3.98, -3.98], "O3": [0.07, -0.07], "O4": [0.09, -0.09], "O5": [0.06, -0.06], "O6": [0.04, -0.04]}, "list_of_orders": [{"order": "the ground state's order (spins opposed in all of the Fe–Mn pairs at 3.78 Å, all at 3.91 Å, all of the Mn–Mn pairs at 5.15 Å and all of the Fe–Fe pairs at 5.21 Å)", "energy_meV_per_magnetic_atom": -31}, {"order": "Fe opposed to Mn (spins opposed in all of the Fe–Mn pairs at 3.78 Å, all at 3.91 Å, none of the Mn–Mn pairs at 5.15 Å and none of the Fe–Fe pairs at 5.21 Å)", "energy_meV_per_magnetic_atom": -29}, {"order": "spins opposed in half of the Fe–Mn pairs at 3.78 Å, half at 3.91 Å, none of the Mn–Mn pairs at 5.15 Å and all of the Fe–Fe pairs at 5.21 Å", "energy_meV_per_magnetic_atom": -22}, {"order": "parallel spins", "energy_meV_per_magnetic_atom": 0}]}, "ground_state": {"method": "r²SCAN+U", "program": "dft", "energy_above_hull_meV_per_atom": 11}, "notes_on_the_results": {"notes": ["By their coarse meshes of k-points, the list's energies can be several meV off.", "Spins are opposed in all of the Fe–Mn pairs at 3.77 Å and in all at 3.89 Å. The spins form alternating (101) layers, 2.5 Å apart.", "This is the lowest state found from 20 collinear starts. The list's distances and energies, per Mn or Fe atom, are from rougher runs with fewer k-points, on the structure relaxed from parallel spins. With the two compared states relaxed and with the full k-points, this state lies 32 meV per Mn or Fe atom below parallel spins. The list leaves out further states, from −21 up.", "The electrons with a U may settle in several states, and this is the lowest that a search found in this cell."]}}